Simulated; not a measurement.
{"formula": "Mg2Ni6N", "space_group": "Fm-3m", "property": "magnetic ordering temperature, exchange couplings and magnons", "method": {"name": "r²SCAN linear response, with a classical Monte Carlo", "program": "The DFT code and UppASD 6.0.2"}, "notes": ["The spins are turned slightly, with all the electrons free to relax, and the energy is mapped on E = −Σ J e·e over pairs of unit vectors, so a positive J favours parallel spins.", "The Curie–Weiss temperature is much rougher than an ordering temperature, and can have the wrong sign where couplings compete.", "A coupling's neighbours are the number of such pairs that an atom of its first site has, on average."], "caution": "Some of these results are doubtful; see the notes after them.", "structure": {"cell": {"a": 7.35}, "sites": [["Mg", "8c", 0.25, 0.25, 0.25], ["Ni", "24e", 0.2552, 0, 0], ["N", "4a", 0, 0, 0]], "relaxed_in": "r²SCAN", "starting_structure": "a calculated one from the Alexandria database"}, "values": {"curie_temperature_K": 29, "mean_field_temperature_K": 31, "curie_weiss_temperature_K": 31, "model_keeps_the_order": true, "magnon_bandwidth_meV": 199, "spin_wave_stiffness_meV_Å2": 1030, "exchange_stiffness_pJ_per_m": 2.9, "mean_spins_with_what_they_induce_μB": {"Ni": 0.12}, "chief_couplings": [{"pair": "Ni–Ni", "distance_Å": 2.54, "neighbours": 4, "J_meV": 0.69}, {"pair": "Ni–Ni", "distance_Å": 2.65, "neighbours": 4, "J_meV": 0.04}, {"pair": "Ni–Ni", "distance_Å": 3.6, "neighbours": 1, "J_meV": -0.38}, {"pair": "Ni–Ni", "distance_Å": 3.68, "neighbours": 4, "J_meV": 0.11}, {"pair": "Ni–Ni", "distance_Å": 3.75, "neighbours": 1, "J_meV": -0.11}, {"pair": "Ni–Ni", "distance_Å": 5.2, "neighbours": 8, "J_meV": 0.21}, {"pair": "Ni–Ni", "distance_Å": 5.2, "neighbours": 4, "J_meV": -0.03}, {"pair": "Ni–Ni", "distance_Å": 5.83, "neighbours": 8, "J_meV": 0.11}]}, "ground_state": {"method": "r²SCAN", "program": "dft", "energy_above_hull_meV_per_atom": 113, "magnetic_order": "ferromagnetic", "kind_of_order_is_decided_in_this_method": false}, "notes_on_the_results": {"notes": ["No d or f shell in it has a moment of over 0.25 μB, so the model takes the atoms with the largest moments for its spins. Such moments needn't act as rigid spins, so its temperatures may be far off.", "In this calculation it is a metal.", "All of one atom's couplings add up to: Ni +7.94 meV. The model fades them out between 12 and 24 Å, and each sum is of the faded ones, though the chief couplings are given whole. Couplings that aren't listed change these sums markedly.", "In the model this order is stable against every small turn, so no spiral, canting or other order lies lower.", "Moments this small change their size as they turn, which the model leaves out, so the temperatures may be wrong by a factor of two or more.", "The magnons are from linear spin-wave theory without anisotropy. The higher magnons would be broadened by the electrons' spin flips. The model holds these small moments at a fixed size, so its magnons may be far off.", "The response is on a k-mesh of 1,024 points, with a smearing of 0.1 eV.", "A metal's distant couplings converge slowly. In our test on 142 metals of up to 16 atoms, by the force theorem, a k-mesh 1.5 times as fine, with the couplings faded out by 36 Å, changed the mean-field temperature by a median 1%. It changed those stiffnesses and magnon speeds that we would give as values by a median 3%, and one in ten by over 14%, and it reversed the order's stability against small turns in 9 of the metals.", "The remaining notes are on the crystal's structure and ground state.", "The magnetic order is undecided, since the lowest states are too close to rank with confidence. DFT often gives a metal weak moments that the real one lacks, so this one's may not be real."]}, "run_times": {"this_property": ["r²SCAN single point (9 atoms, 6×6×6 k-mesh, spin-polarised, light settings): 6 s on 4 vCPUs (AMD EPYC).", "r²SCAN single point with exchange couplings (9 atoms, 1,024 k-points, spin-polarised): 6.2 min on 8 vCPUs (Intel Xeon).", "UppASD, classical Heisenberg Monte Carlo temperature scan with the model's ground state and spin waves (6 spins and 10,620 couplings per cell, supercells of some thousands of spins): 6.7 min on 4 vCPUs (AMD EPYC).", "Together these used 77 vCPU-minutes."]}}